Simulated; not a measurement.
{"formula": "Ca6Si2ON", "space_group": "Fm-3m", "property": "Bader charges", "method": {"name": "r²SCAN, with Bader's analysis of the density", "program": "our DFT code", "known_error": "In our tests on over 100 crystals, our DFT code's and VASP's mean charges of an element differed by 0.01 e in the median, and by about 0.3 e at most, in perchlorates, where our DFT code's match a calculation with all the electrons."}, "notes": ["A Bader charge is not an oxidation state: in a salt it's usually smaller, and in an alloy it also counts how the atoms share the space.", "Our own script averages the atoms' charges, and gives any maximum of the density on a bond between two like atoms of a non-metal or metalloid to those atoms.", "Electrons between the atoms, as in an electride, count as an atom's unless the density has a maximum there."], "structure": {"cell": {"a": 9.473}, "sites": [["Ca", "24e", 0.2518, 0, 0], ["Si", "8c", 0.25, 0.25, 0.25], ["O", "4a", 0, 0, 0], ["N", "4b", 0.5, 0.5, 0.5]], "relaxed_in": "r²SCAN", "starting_structure": "a calculated one from the Alexandria database"}, "values": {"mean_charges_e": {"Ca": 1.37, "Si": -2.31, "O": -1.56, "N": -2.02}, "mean_basin_volumes_Å3": {"Ca": 14.2, "Si": 46.7, "O": 15.8, "N": 18.1}}, "ground_state": {"method": "r²SCAN", "program": "our DFT code", "energy_above_hull_meV_per_atom": 19, "magnetic_order": "none"}, "run_times": {"this_property": ["Our DFT code, r²SCAN single point with Bader charges (10 atoms, 432 k-points): 9 s on 4 vCPUs (AMD EPYC)."]}}